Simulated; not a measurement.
{"formula": "PrHg", "space_group": "Pm-3m", "property": "magnetic moments under pressure", "method": {"name": "r²SCAN, from cells of slightly less and more volume with the shape and atoms relaxed, at 0 K", "program": "our DFT code", "known_error": "In our tests of r²SCAN on three strongly magnetic metals, the net moment's fall with pressure was within 12% of the measured one in two of them, but three times too small in YFe₂, and in 29 crystals whose d ln m/d ln V was 1 or more, another meta-GGA found no magnetic order in half, and typically differed by a factor of two in the rest; none of those tests used our PAW files with 4f in the core."}, "notes": ["The values leave out spin–orbit coupling.", "The remaining notes are on the crystal's structure and ground state.", "Pr is calculated as trivalent, with its 4f electrons held in the core, so their moment and levels are left out. Its PAW file is pslibrary's, regenerated with an added f projector that was set by agreement with VASP.", "The ground state's values with spin–orbit coupling are our DFT code's without it, plus the changes that VASP finds in r²SCAN, since our DFT code can't add it with our PAW files that hold 4f electrons in the core.", "r²SCAN can give a metal moments that are too large, or that the real one lacks, and can choose the wrong order."], "structure": {"cell": {"a": 3.843}, "sites": [["Pr", "1a", 0, 0, 0], ["Hg", "1b", 0.5, 0.5, 0.5]], "relaxed_in": "r²SCAN", "starting_structure": "a measured one from the Crystallography Open Database"}, "values": {"log_moment_slope_with_log_volume": 0.19, "hydrostatic_bulk_modulus_GPa": 60.4}, "ground_state": {"method": "r²SCAN", "program": "our DFT code", "energy_above_hull_meV_per_atom": 0, "magnetic_order_without_4f_moments": "ferromagnetic"}, "notes_on_the_results": {"notes": ["With 2% less and more volume (steps of 0.02 in ln V), and the shape and atoms relaxed, in the same magnetic order, the pressure changes by +1.26 and −1.15 GPa, which is a bulk modulus of 60.4 GPa.", "The integral of the spin density's size, which is 0.24 μB per atom, changes by −0.20% when squeezed and by +0.55% when stretched, so d ln m/d ln V is 0.19. The net moment changes by −0.001 and +0.003 μB per formula unit."]}, "run_times": {"this_property": ["Our DFT code, r²SCAN relaxation in a fixed cell, 3 runs (2 atoms, 3,456 k-points, spin-polarised, 1 step): 15 s each on 4 vCPUs (AMD EPYC), summing to 45 s."]}}